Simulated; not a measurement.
{"formula": "Bi3NbO7", "space_group": "P-1", "property": "Seebeck coefficient against doping and temperature", "of": {"carriers": "holes"}, "method": {"name": "Boltzmann equation at a constant relaxation time, on r²SCAN's bands with spin–orbit coupling", "program": "The DFT code and BoltzTraP2 26.3.1", "known_error": "In our only tests with gaps over 1 eV in r²SCAN, on three oxides and TiCoSb, whose gaps reach 2.2 eV, it fell short of all 14 measured coefficients, typically by a third."}, "notes": ["BoltzTraP2 interpolated the bands from 354 k-points that symmetry leaves distinct, and misses further points near the edges by about 1 meV.", "Each mass is that of one parabolic band with as many holes and the same conductivity or Seebeck coefficient.", "The values without an axis are for grains of all orientations side by side. In so low a symmetry the axes are the conductivity's principal ones, which are found anew at each doping and temperature.", "While one sign of carrier conducts, the coefficient depends on how the relaxation time changes with energy, and not on its length. The second set of values has scattering in proportion to the density of states, which in doped crystals missed measurements by more, nearly always falling short, and sometimes had the wrong sign.", "The highest power factor is sought among the dopings of 10¹⁷ to 10²¹ per cm³ that give the coefficient the carriers' own sign, and leave the Fermi level within 0.5 eV of the gap.", "Doping only moves the Fermi level in the static crystal's bands, which is crude at 10²¹ per cm³. Phonon drag and polarons are left out, and whether the crystal can be so doped or so heated isn't calculated.", "The remaining notes are on the crystal's structure and ground state.", "With spin–orbit coupling a gap in r²SCAN is usually too narrow, so it needn't be nearer the real one than the gap without."], "values": {"net_doping_per_cm3": [1e+18, 1e+19, 1e+20, 1e+21], "seebeck_coefficient_microvolt_per_K": {"300 K": [561, 367, 200, 75], "600 K": [686, 488, 295, 118], "900 K": [735, 537, 340, 149]}, "seebeck_coefficient_with_scattering_by_density_of_states_microvolt_per_K": {"300 K": [456, 261, 91, 22], "600 K": [580, 383, 194, 54], "900 K": [652, 454, 260, 90]}, "seebeck_coefficient_by_axis_microvolt_per_K": {"best conducting": {"300 K": [563, 369, 204, 73], "600 K": [686, 489, 295, 113], "900 K": [732, 534, 336, 144]}, "second": {"300 K": [557, 363, 195, 79], "600 K": [687, 490, 297, 127], "900 K": [741, 542, 346, 159]}, "third": {"300 K": [562, 367, 197, 78], "600 K": [684, 486, 294, 122], "900 K": [736, 538, 341, 153]}}, "conductivity_over_relaxation_time_1e18_per_ohm_m_s": {"300 K": [0.025, 0.25, 2.3, 18], "600 K": [0.019, 0.19, 1.8, 14], "900 K": [0.014, 0.14, 1.4, 11]}, "conductivity_over_relaxation_time_by_axis_1e18_per_ohm_m_s": {"best conducting": {"300 K": [0.044, 0.44, 4.2, 34], "600 K": [0.034, 0.34, 3.3, 26], "900 K": [0.025, 0.25, 2.4, 20]}, "second": {"300 K": [0.018, 0.18, 1.7, 12], "600 K": [0.013, 0.13, 1.3, 10], "900 K": [0.01, 0.1, 0.99, 8.4]}, "third": {"300 K": [0.012, 0.12, 1.1, 8.0], "600 K": [0.0088, 0.088, 0.85, 6.6], "900 K": [0.0066, 0.066, 0.64, 5.3]}}, "fermi_level_below_the_valence_band_top_eV": {"300 K": [-0.09, -0.03, 0.04, 0.15], "600 K": [-0.27, -0.15, -0.03, 0.12], "900 K": [-0.48, -0.3, -0.12, 0.09]}, "conductivity_mass_in_electron_masses": {"300 K": [1.1, 1.1, 1.2, 1.6], "600 K": [1.5, 1.5, 1.6, 2.0], "900 K": [2.0, 2.0, 2.1, 2.5]}, "seebeck_mass_in_electron_masses": {"300 K": [1.7, 1.7, 2.1, 2.6], "600 K": [2.2, 2.2, 2.3, 2.2], "900 K": [2.2, 2.2, 2.2, 2.0]}, "highest_power_factor_over_relaxation_time_1e10_W_per_m_K2_s": {"300 K": 14, "600 K": 23, "900 K": 27}, "doping_at_that_power_factor_per_cm3": {"300 K": 4e+20, "600 K": 5e+20, "900 K": 6e+20}, "seebeck_coefficient_at_that_power_factor_microvolt_per_K": {"300 K": 122, "600 K": 173, "900 K": 186}, "gap_of_these_bands_eV": 2.51}, "structure": {"cell": {"a": 6.657, "b": 6.966, "c": 7.64, "alpha": 73.15, "beta": 88.9, "gamma": 75.6}, "sites": [["Bi", "2i", 0.2599, 0.4884, 0.3805], ["Bi", "2i", 0.2657, 0.5389, 0.8719], ["Bi", "2i", 0.4841, 0.0148, 0.7569], ["Nb", "1a", 0, 0, 0], ["Nb", "1b", 0, 0, 0.5], ["O", "2i", 0.0924, 0.9295, 0.7684], ["O", "2i", 0.1036, 0.6978, 0.1264], ["O", "2i", 0.0972, 0.697, 0.5278], ["O", "2i", 0.2752, 0.0392, 0.4337], ["O", "2i", 0.2753, 0.0501, 0.0331], ["O", "2i", 0.4736, 0.3819, 0.689], ["O", "2i", 0.4725, 0.3343, 0.1292]], "relaxed_in": "r²SCAN", "starting_structure": "a guess, made by putting other elements into another crystal's structure, and relaxing or resizing it with learned potentials"}, "ground_state": {"method": "r²SCAN", "program": "dft", "energy_above_hull_meV_per_atom": 0, "magnetic_order": "none"}, "notes_on_the_results": {"notes": ["The bands have a gap of 2.51 eV, against a gap of 2.77 eV without spin–orbit coupling.", "Within 0.3 eV of their top, the valence bands have maxima at the zone-boundary point k = (0.5, 0.5, 0) (one valley), at the zone-boundary point k = (0, 0.5, 0) (one valley, 0.07 eV lower), at Γ (one valley, 0.09 eV lower) and at a point near k = (0.17, −0.42, 0.02) (2 valleys, 0.29 eV lower). Here k is in the reciprocal axes of the conventional cell. Valleys with a barrier of under 15 meV between them count as one.", "The remaining notes are on the crystal's structure and ground state.", "Without spin–orbit coupling, a wide gap in r²SCAN of an oxide of Bi is typically within about 10% of the measured edge of absorption."]}, "run_times": {"this_property": ["r²SCAN+SOC single point with band energies, 4 runs (22 atoms, 36 k-points): from 37 s (bands at 32 k-points) to 1.9 min (bands at 150 k-points) on 16 vCPUs, summing to 5.1 min.", "BoltzTraP2, band interpolation and Boltzmann transport (22 atoms, 14 bands, 354 irreducible k-points): 8 s on 4 vCPUs (AMD EPYC).", "BoltzTraP2, band interpolation and search for valleys (22 atoms, 14 bands, 354 irreducible k-points): 4 s on 4 vCPUs (AMD EPYC).", "Together these used 83 vCPU-minutes."]}}